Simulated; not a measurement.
{"formula": "SrFe(PO4)2", "space_group": "P-1", "property": "effective masses", "method": {"name": "r²SCAN+U without spin–orbit coupling or phonons, as the bare bands' conductivity masses, averaged over each edge's carriers at 300 K", "program": "The DFT code and BoltzTraP2 26.3.1"}, "notes": ["A carrier's mass is the harmonic mean over directions.", "The distance to the next band is the least at one k-point, among the states within 0.1 eV of the edge.", "The moments are held in their order, which a real crystal may have lost at 300 K. Another order, even of nearly the same energy, can halve or double a heavy mass.", "Values are capped at 50 mₑ. A heavier mass is only rough, and the interpolation's noise can make it far too light.", "These masses can depend strongly on the U, and with the same U two codes differed by a quarter in one of our tests. Real carriers in such a crystal may hop as small polarons, which are left out.", "The remaining notes are on the crystal's structure and ground state.", "In our tests on oxides, the gap in r²SCAN with a U missed measured ones by 0.5 eV on average, and was about as often too wide as too narrow.", "r²SCAN+U can choose the wrong magnetic order, or give one to a crystal that really has none."], "caution": "Some of these results are doubtful; see the notes after them.", "values": {"electron_mass_mₑ": 11, "electron_masses_by_direction_mₑ": {"at 6° from [111]": 4.8, "at 23° from a": 18, "at 20° from [01−1]": "over 50"}, "electron_density_of_states_mass_mₑ": 8.4, "effective_density_of_conduction_states_at_300_K_per_cm3": 6.1e+20, "distance_to_the_next_conduction_band_of_its_spin_eV": 0.11, "hole_mass_mₑ": 18, "hole_masses_by_direction_mₑ": {"at 14° from [011]": 10, "at 7° from a": 17, "at 16° from [01−1]": "over 50"}, "hole_density_of_states_mass_mₑ": 9.3, "effective_density_of_valence_states_at_300_K_per_cm3": 7.1e+20, "distance_to_the_next_valence_band_of_its_spin_eV": 0.05}, "structure": {"cell": {"a": 5.347, "b": 7.047, "c": 9.115, "alpha": 109.28, "beta": 99.78, "gamma": 97.86}, "sites": [["Sr", "2i", 0.2425, 0.1932, 0.4335], ["Fe", "2i", 0.1608, 0.8387, 0.0499], ["P", "2i", 0.1079, 0.5696, 0.2631], ["P", "2i", 0.3502, 0.0345, 0.8026], ["O", "2i", 0.0684, 0.4003, 0.1021], ["O", "2i", 0.1014, 0.4715, 0.6468], ["O", "2i", 0.1158, 0.9659, 0.8711], ["O", "2i", 0.1222, 0.7799, 0.2475], ["O", "2i", 0.2468, 0.0052, 0.6289], ["O", "2i", 0.3429, 0.559, 0.3811], ["O", "2i", 0.4395, 0.0963, 0.1876], ["O", "2i", 0.4974, 0.7506, 0.0832]], "relaxed_in": "r²SCAN+U (U = 2.5 eV on Fe)", "starting_structure": "a calculated one from the Alexandria database"}, "ground_state": {"method": "r²SCAN+U", "program": "dft", "energy_above_hull_meV_per_atom": 136, "magnetic_order": "antiferromagnetic"}, "notes_on_the_results": {"notes": ["Electrons: 4.84 mₑ at 6° from [111], 17.7 at 23° from a and 110 at 20° from [01−1], with a harmonic mean of 11.0. Their density-of-states mass, with all bands and valleys, is 8.35 mₑ. At the edge's own wavevector, the next band of its spin lies 0.25 eV higher. Among the states within 0.1 eV of the edge, that vertical distance falls to about 0.11 eV.", "Holes: 10.2 mₑ at 14° from [011], 16.8 at 7° from a and 83 at 16° from [01−1], with a harmonic mean of 17.7. Their density-of-states mass, with all bands and valleys, is 9.26 mₑ. At the edge's own wavevector, the next band of its spin lies 0.14 eV lower. Among the states within 0.1 eV of the edge, that vertical distance falls to about 0.05 eV.", "The gap of these bands, 0.25 eV, is well under HSE06's, 1.34, but HSE06 can overstate the gaps of such compounds, so either may be the nearer.", "The real crystal may be a metal, without these band edges.", "The magnetic cell is twice as large as the crystal's primitive cell. That folds the bands, so the next band can be the same one, brought from another wavevector."], "on_the_method": {"known_error": "We have no test on magnets or on bands as narrow as its electrons' and holes', whose masses depend strongly on the functional and the U, and whose real carriers often hop as small polarons."}}, "run_times": {"this_property": ["r²SCAN+U single point with band energies, 6 runs (48 atoms, 90 k-points, spin-polarised): from 2.0 min (bands at 55 k-points) to 4.2 min (bands at 160 k-points) on 16 vCPUs, summing to 22 min.", "BoltzTraP2, band interpolation and Boltzmann transport (48 atoms, 14 bands, 286 irreducible k-points): 4 s on 4 vCPUs (AMD EPYC).", "Together these used 5.8 vCPU-hours."]}}